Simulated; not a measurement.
{"material": "amorphous SiO₂/largely crystalline HfO₂ with an oxide layer of 75% Te and 25% Zr", "family": "dipole layers between amorphous silica and largely crystalline hafnia", "design": {"dopant": "Te", "codopant": "Zr", "share": 25}, "added_cations_1e14_per_cm2": {"Te": 5.44, "Zr": 1.81}, "method": "Learned potentials made this structure. NEP89 quenched the two films, and PET-MAD relaxed them, and then, with every mass set to 25 u, melted the middle of the stack at 5000 K, held it at 3200 K for 4.5 ps, cooled it to 1400 K in 9 ps and then to 100 K, and relaxed it. r²SCAN at 500 eV (PAW, Γ point, dipole correction) then relaxed it for up to 12 steps, towards 0.12 eV/Å. Atoms tagged 0 stayed where the potentials put them, and those tagged 2 moved as one body. The undoped stacks' and crystalline oxides' values were calculated beforehand in the DFT code, with the same PAW files. A threshold shift is the vacuum step of a blank, which is the same stack with a layer of HfO₂, less this stack's.", "check_against_measurements": "This method missed its check: for six elements, differences between mean shifts were 0.32 V off, where 0.25 was allowed and predicting no change gives 0.44. That supports a large change's direction, and not its size. The other quantities are unchecked. No measured shift was compared for Te. No measured shift was compared for Zr.", "limits": "There is no silicon channel, gate metal or fixed charge, and the layer was put at the interface by hand. The potentials have no explicit long-range electrostatics. PET-MAD's energies favour large dipoles more than r²SCAN's do, so it probably exaggerates differences between layers. The slab's free faces can set its gap. The melt's height is fixed by an assumed volume for each oxide, which the added thickness mostly repeats.", "note": "This is one small glass. Its step scatters from glass to glass by 0.6 to 1.2 V, depending on the layer, so only the mean of many is a prediction. A state's shares are as the DFT code divides it among the atoms, and another division would give other shares.", "zero_of_the_shifts": "The blank only adds HfO₂ to HfO₂, which should shift nothing, yet its vacuum step lies 0.26 ± 0.05 V from that of the stack with no layer, for an unknown cause. So the zero of these shifts is unsure by about that much, and those from the blank were mostly more negative than the measured ones.", "threshold_shift_of_all_cells_V": {"mean": -0.697, "standard_error": 0.067, "cells": 126, "mean_from_the_stack_with_no_layer": -0.439}, "r2SCAN": {"vacuum_step_hafnia_less_silica_eV": -0.884, "slab_gap_eV": 3.471, "highest_filled_state_shares": {"O": 0.89, "Si": 0.01, "Hf": 0.01, "Zr": 0.0, "Te": 0.1}, "lowest_empty_state_shares": {"O": 0.4, "Si": 0.0, "Hf": 0.16, "Zr": 0.26, "Te": 0.17}, "threshold_shift_V": -0.676, "largest_force_left_eV_per_angstrom": 0.111, "dopants": {"Te": {"effective_coordination_number": 3.19, "oxygen_bond_angstrom": 1.919, "share_of_its_oxygens_on_Si": 0.1, "share_of_its_oxygens_on_Hf": 0.7}, "Zr": {"effective_coordination_number": 6.24, "oxygen_bond_angstrom": 2.116, "share_of_its_oxygens_on_Si": 0.08, "share_of_its_oxygens_on_Hf": 0.92}}, "Si_O_Si_bridges": 46, "oxygens_on_one_Si": 4, "O_O_bonds": 0}, "structure_from_the_learned_potentials": {"cell_angstrom": [10.5, 10.5, 30.0], "elements": "O O Si O O O O Si Si O O Si O O O Si O O Si Si Si O O Si O O O Si O O Si Si O O O O O Si Si O O O Si Si O O Si O O Si O O O O O O O O O Si O Si Si O O O O Si Si O O Si O Hf O Hf O Hf Hf O O Hf Hf O O O O Hf O O O O O O O Hf O Hf O Hf O Hf O O Hf O O Hf O O O Hf O Hf O O O O O Hf O O O Hf O O O O Hf Hf O Hf Hf Hf O O O Hf O O O O O Hf Zr O Zr Te O Te O O O O Te O O Te Te O O Te O O O O O O", "tags": "011101000101001110010010000011001100010010101110111010100001101011110111112211121121222211222112111112122111222222221111121112121221121222211222111111111111111111111111", "positions_angstrom": [[2.293, 9.936, 7.427], [7.756, 0.458, 10.22], [7.726, 7.734, 12.451], [3.11, 4.71, 11.232], [10.026, 10.475, 7.632], [0.86, 6.08, 12.574], [7.614, 9.796, 6.323], [3.198, 8.731, 6.832], [0.568, 2.601, 8.9], [3.879, 1.739, 12.852], [9.346, 1.275, 5.535], [3.671, 1.223, 11.308], [1.461, 1.271, 8.908], [9.196, 4.045, 5.667], [6.706, 4.383, 13.013], [6.528, 6.103, 10.047], [1.767, 1.515, 15.023], [6.15, 9.936, 8.479], [1.002, 10.329, 8.326], [7.742, 4.011, 11.785], [3.392, 6.002, 7.709], [3.493, 7.612, 7.985], [9.176, 4.716, 11.949], [0.441, 7.893, 6.032], [5.853, 1.203, 6.517], [0.282, 7.858, 7.674], [1.754, 5.787, 7.775], [6.083, 5.442, 6.974], [7.064, 4.602, 10.421], [5.025, 0.409, 10.798], [0.398, 6.431, 8.484], [9.341, 2.633, 6.456], [5.103, 6.381, 10.741], [3.578, 2.435, 10.228], [2.081, 8.043, 5.76], [0.166, 2.857, 7.358], [4.703, 9.292, 6.351], [3.038, 3.906, 9.849], [6.062, 10.117, 6.862], [10.09, 9.16, 5.451], [4.353, 5.727, 13.19], [6.029, 2.026, 8.978], [3.846, 6.062, 11.677], [9.2, 10.286, 6.227], [0.823, 9.484, 9.68], [1.461, 3.791, 9.486], [0.887, 10.077, 11.188], [9.614, 5.577, 7.888], [10.108, 0.543, 11.53], [5.854, 5.544, 13.756], [9.711, 2.38, 9.772], [6.267, 6.156, 8.417], [6.6, 7.004, 13.531], [4.55, 5.86, 6.508], [2.322, 0.318, 11.384], [10.116, 6.56, 5.52], [7.469, 5.895, 6.201], [5.995, 3.833, 6.978], [8.076, 2.392, 7.436], [6.222, 0.559, 9.676], [7.594, 9.244, 12.849], [9.087, 5.544, 6.312], [8.916, 1.422, 10.824], [3.85, 4.76, 8.678], [0.722, 8.681, 12.005], [2.821, 7.276, 11.437], [7.475, 7.175, 10.9], [1.206, 7.217, 11.484], [6.465, 2.39, 7.46], [8.041, 2.423, 11.783], [0.543, 6.696, 10.061], [9.893, 5.632, 13.072], [6.489, 7.033, 20.708], [8.106, 0.656, 20.426], [4.685, 0.457, 22.54], [8.177, 1.719, 24.118], [10.432, 5.238, 18.512], [2.981, 8.926, 19.058], [1.089, 5.784, 20.147], [6.423, 2.87, 24.547], [1.252, 2.693, 18.987], [1.148, 1.613, 17.038], [9.923, 4.304, 23.016], [10.196, 3.098, 16.952], [4.684, 5.707, 22.534], [9.93, 0.428, 24.493], [1.174, 0.462, 22.535], [4.679, 6.966, 24.116], [8.17, 7.286, 18.954], [2.946, 4.76, 20.718], [9.933, 8.12, 24.545], [8.18, 8.435, 22.732], [4.682, 8.434, 22.727], [8.069, 1.839, 18.522], [6.538, 1.764, 20.754], [4.678, 1.719, 24.118], [2.783, 8.135, 17.192], [6.294, 8.397, 19.25], [4.972, 2.066, 18.657], [8.126, 5.794, 20.444], [5.8, 9.047, 15.532], [1.175, 1.719, 24.117], [2.468, 5.355, 18.312], [1.174, 3.186, 22.726], [1.176, 6.97, 24.112], [1.684, 0.162, 18.573], [2.884, 9.984, 20.853], [3.373, 3.364, 18.835], [6.434, 0.428, 24.49], [4.677, 3.181, 22.724], [2.926, 5.677, 24.478], [9.93, 9.556, 23.019], [8.173, 5.712, 22.535], [2.926, 4.3, 23.013], [8.174, 3.185, 22.728], [1.169, 5.71, 22.532], [10.291, 0.248, 16.471], [1.637, 7.614, 19.751], [9.865, 4.454, 20.839], [10.06, 5.077, 16.41], [4.35, 7.501, 19.58], [2.927, 8.117, 24.544], [9.882, 7.018, 20.657], [4.846, 5.761, 20.484], [5.848, 5.548, 15.364], [6.428, 5.677, 24.492], [4.532, 0.974, 15.397], [6.427, 8.118, 24.549], [7.012, 7.511, 15.698], [6.433, 9.552, 23.021], [8.185, 0.461, 22.537], [1.404, 1.033, 20.413], [4.876, 0.801, 20.416], [6.426, 4.304, 23.018], [7.912, 4.517, 18.797], [9.925, 2.871, 24.545], [2.927, 0.428, 24.486], [8.179, 6.967, 24.12], [2.926, 2.868, 24.544], [3.595, 9.035, 13.866], [9.894, 9.71, 20.8], [1.179, 8.436, 22.722], [9.924, 5.678, 24.488], [2.93, 9.552, 23.019], [6.554, 4.989, 17.375], [6.438, 4.586, 20.972], [9.627, 3.294, 19.053], [9.118, 10.323, 15.037], [1.098, 6.306, 16.073], [6.546, 1.433, 17.356], [8.046, 9.701, 18.955], [8.628, 8.669, 15.831], [8.253, 5.871, 16.388], [6.447, 3.134, 16.58], [5.112, 9.986, 14.012], [9.048, 7.026, 13.102], [2.91, 2.77, 16.932], [2.854, 6.342, 16.718], [3.415, 2.367, 14.753], [6.136, 7.149, 17.47], [9.889, 1.733, 20.402], [9.702, 8.454, 19.292], [9.984, 4.823, 14.439], [4.844, 9.905, 18.865], [4.959, 4.758, 18.662], [6.403, 9.731, 20.909], [3.171, 2.042, 20.471], [7.71, 0.935, 15.586]]}, "structure_after_r2SCAN": {"cell_angstrom": [10.5, 10.5, 30.0], "elements": "O O Si O O O O Si Si O O Si O O O Si O O Si Si Si O O Si O O O Si O O Si Si O O O O O Si Si O O O Si Si O O Si O O Si O O O O O O O O O Si O Si Si O O O O Si Si O O Si O Hf O Hf O Hf Hf O O Hf Hf O O O O Hf O O O O O O O Hf O Hf O Hf O Hf O O Hf O O Hf O O O Hf O Hf O O O O O Hf O O O Hf O O O O Hf Hf O Hf Hf Hf O O O Hf O O O O O Hf Zr O Zr Te O Te O O O O Te O O Te Te O O Te O O O O O O", "tags": "011101000101001110010010000011001100010010101110111010100001101011110111112211121121222211222112111112122111222222221111121112121221121222211222111111111111111111111111", "positions_angstrom": [[2.293, 9.936, 7.427], [7.784, 0.452, 10.188], [7.807, 7.631, 12.305], [3.19, 4.677, 11.228], [10.026, 10.475, 7.632], [0.935, 6.041, 12.495], [7.614, 9.796, 6.323], [3.198, 8.731, 6.832], [0.568, 2.601, 8.9], [4.023, 1.814, 12.73], [9.346, 1.275, 5.535], [3.718, 1.203, 11.266], [1.461, 1.271, 8.908], [9.196, 4.045, 5.667], [6.7, 4.333, 12.92], [6.575, 6.031, 10.012], [2.114, 1.447, 14.92], [6.15, 9.936, 8.479], [1.002, 10.329, 8.326], [7.765, 3.964, 11.724], [3.392, 6.002, 7.709], [3.493, 7.612, 7.985], [9.181, 4.711, 11.855], [0.441, 7.893, 6.032], [5.853, 1.203, 6.517], [0.282, 7.858, 7.674], [1.754, 5.787, 7.775], [6.083, 5.442, 6.974], [7.089, 4.516, 10.341], [5.064, 0.394, 10.752], [0.398, 6.431, 8.484], [9.341, 2.633, 6.456], [5.196, 6.341, 10.769], [3.584, 2.397, 10.157], [2.081, 8.043, 5.76], [0.166, 2.857, 7.358], [4.703, 9.292, 6.351], [3.054, 3.881, 9.845], [6.062, 10.117, 6.862], [10.09, 9.16, 5.451], [4.388, 5.768, 13.189], [6.029, 2.026, 8.978], [3.902, 6.052, 11.656], [9.2, 10.286, 6.227], [0.849, 9.478, 9.676], [1.467, 3.786, 9.5], [0.935, 10.072, 11.182], [9.614, 5.577, 7.888], [10.132, 0.513, 11.519], [5.914, 5.532, 13.674], [9.716, 2.374, 9.77], [6.267, 6.156, 8.417], [6.721, 6.936, 13.386], [4.55, 5.86, 6.508], [2.344, 0.338, 11.384], [10.116, 6.56, 5.52], [7.469, 5.895, 6.201], [5.995, 3.833, 6.978], [8.076, 2.392, 7.436], [6.249, 0.561, 9.654], [7.654, 9.176, 12.616], [9.087, 5.544, 6.312], [8.946, 1.396, 10.814], [3.85, 4.76, 8.678], [0.807, 8.671, 12.001], [2.876, 7.248, 11.345], [7.598, 7.083, 10.772], [1.265, 7.212, 11.442], [6.465, 2.39, 7.46], [8.081, 2.382, 11.791], [0.534, 6.713, 10.051], [9.966, 5.581, 12.969], [6.825, 6.993, 20.486], [8.433, 0.613, 20.212], [5.023, 0.408, 22.318], [8.515, 1.67, 23.897], [10.728, 5.217, 18.313], [3.31, 8.878, 18.835], [1.416, 5.751, 19.943], [6.761, 2.821, 24.326], [1.578, 2.663, 18.826], [1.505, 1.597, 16.892], [10.261, 4.255, 22.795], [10.52, 3.059, 16.778], [5.023, 5.658, 22.313], [10.268, 0.379, 24.271], [1.512, 0.413, 22.314], [5.017, 6.917, 23.894], [8.494, 7.235, 18.735], [3.282, 4.719, 20.507], [10.271, 8.07, 24.324], [8.519, 8.386, 22.511], [5.02, 8.384, 22.506], [8.363, 1.799, 18.328], [6.865, 1.711, 20.554], [5.016, 1.67, 23.897], [3.067, 8.041, 16.97], [6.62, 8.37, 19.042], [5.316, 2.046, 18.46], [8.463, 5.753, 20.223], [6.282, 9.163, 15.163], [1.513, 1.67, 23.896], [2.756, 5.31, 18.114], [1.512, 3.137, 22.504], [1.514, 6.921, 23.891], [2.05, 0.137, 18.382], [3.221, 9.926, 20.634], [3.707, 3.335, 18.679], [6.772, 0.38, 24.269], [5.015, 3.132, 22.502], [3.265, 5.628, 24.256], [10.268, 9.507, 22.798], [8.511, 5.663, 22.314], [3.264, 4.251, 22.792], [8.513, 3.136, 22.506], [1.507, 5.661, 22.311], [10.662, 0.143, 16.456], [1.979, 7.567, 19.541], [10.192, 4.419, 20.624], [10.297, 5.037, 16.259], [4.684, 7.482, 19.388], [3.265, 8.068, 24.322], [10.209, 6.998, 20.439], [5.182, 5.742, 20.282], [6.003, 5.534, 15.271], [6.766, 5.628, 24.27], [4.916, 1.014, 15.2], [6.765, 8.07, 24.328], [7.293, 7.527, 15.516], [6.771, 9.503, 22.8], [8.523, 0.412, 22.316], [1.732, 0.989, 20.22], [5.201, 0.757, 20.211], [6.764, 4.255, 22.797], [8.24, 4.473, 18.572], [10.263, 2.822, 24.324], [3.265, 0.378, 24.264], [8.517, 6.918, 23.898], [3.264, 2.819, 24.322], [4.545, 9.226, 13.03], [10.241, 9.669, 20.559], [1.518, 8.387, 22.5], [10.262, 5.629, 24.266], [3.268, 9.503, 22.797], [6.854, 4.965, 17.185], [6.772, 4.556, 20.742], [9.943, 3.24, 18.858], [9.543, 10.274, 15.015], [1.357, 6.211, 15.851], [6.846, 1.424, 17.147], [8.384, 9.643, 18.748], [8.954, 8.634, 15.752], [8.5, 5.869, 16.18], [6.802, 3.126, 16.384], [5.93, 10.201, 13.598], [9.144, 7.008, 13.014], [3.234, 2.766, 16.794], [3.106, 6.253, 16.506], [3.752, 2.341, 14.631], [6.414, 7.202, 17.248], [10.21, 1.692, 20.199], [10.022, 8.411, 19.058], [10.096, 4.731, 14.299], [5.172, 9.876, 18.643], [5.268, 4.757, 18.457], [6.736, 9.692, 20.69], [3.505, 1.996, 20.294], [8.177, 0.953, 15.454]]}, "run_times": ["melt and quench of 2 cells with the learned potential PET-MAD, 64 runs (168 atoms): 2,189 to 7,628 s each on 4 vCPUs (AMD EPYC, Intel Xeon).", "r²SCAN relaxation, 128 runs (168 atoms): 124 to 956 s each on 16 vCPUs (AMD EPYC, Intel Xeon).", "HSE06 single point, 3 runs (168 atoms): 392 to 545 s each on 16 vCPUs (AMD EPYC)."]}